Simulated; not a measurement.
{"formula": "Mg4Cu2In3", "space_group": "C2/m", "property": "plasma frequency and Fermi velocity", "method": {"name": "r²SCAN", "program": "The DFT code and BoltzTraP2 26.3.1", "known_error": "In our tests on 28 metals, its plasma frequencies missed the measured ones by 13% in the median and were mostly too high, most of all in the magnets Fe and FeSn, at 1.7 and 2.6 times the measured."}, "notes": ["BoltzTraP2 interpolated the bands from 2430 irreducible k-points. The sums over the Fermi surface are at 300 K, without spin–orbit coupling. The plasma frequency is Drude's, unscreened. All electrons are taken to have one mean free path λ, which isn't calculated. Correlations that make electrons heavier are left out."], "values": {"plasma_frequency_eV": 6.24, "rms_fermi_velocity_1e5_m_per_s": 10.1, "resistivity_times_mean_free_path_1e-16_ohm_m2": 13.3, "lowest_plasma_frequency_eV": 5.39, "highest_plasma_frequency_eV": 6.67, "resistivity_times_mean_free_path_along_best_axis_1e-16_ohm_m2": 11.5, "resistivity_times_mean_free_path_along_worst_axis_1e-16_ohm_m2": 17.4}, "structure": {"cell": {"a": 14.016, "b": 4.438, "c": 5.806, "beta": 93.43}, "sites": [["Mg", "4i", 0.2131, 0, 0.1539], ["Mg", "4i", 0.4143, 0, 0.65], ["Cu", "4i", 0.4062, 0, 0.1269], ["In", "2a", 0, 0, 0], ["In", "4i", 0.1563, 0, 0.6477]], "relaxed_in": "r²SCAN", "starting_structure": "a calculated one from the Alexandria database"}, "ground_state": {"method": "r²SCAN", "program": "dft", "energy_above_hull_meV_per_atom": 52, "magnetic_order": "none"}, "notes_on_the_results": {"notes": ["The plasma frequency is 6.67 eV at 32° from the normal to the ab plane, 6.58 along b and 5.39 at 10° from [10−1], with a root mean square of 6.24. On their own k-mesh, these sums have 0.29 states per eV and atom at the Fermi level.", "The resistivity times λ is 11.5 × 10⁻¹⁶ Ω m² at 33° from the normal to the ab plane, 12.2 along b and 17.4 at 11° from [10−1], with a harmonic mean of 13.3."]}, "run_times": {"this_property": ["r²SCAN single point with band energies, 8 runs (9 atoms, 240 k-points): from 9 s (bands at 124 k-points) to 26 s (bands at 1,215 k-points) on 16 vCPUs (AMD EPYC), summing to 2.4 min.", "BoltzTraP2, band interpolation and Boltzmann transport, 4 runs (9 atoms, 6 bands): from 12 s (124 irreducible k-points) to 31 s (2,430 irreducible k-points) on 4 vCPUs (Intel Xeon), summing to 68 s.", "Together these used 42 vCPU-minutes."]}}